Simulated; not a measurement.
{"material": "amorphous MgTiO₃ on Si", "family": "amorphous insulators on silicon, germanium and other cubic channels", "design": {"channel": "Si", "host": "Mg", "guest": "Ti", "share": 0.5, "nitrogen": 0}, "what": "one periodic stack of amorphous MgTiO₃ and Si(001), with two interfaces", "formula": "Mg25Ti25O91Si88", "method": "A stack is periodic, with two abrupt interfaces on Si(001), and has no native oxide, interlayer, hydrogen or fixed charge. The insulator has just enough extra anions to take the electrons of the faces' cut bonds. The insulator was melted and quenched between the faces by the learned potential PET-MAD, with every mass set to 25 u, under restraints that keep the channel whole, its back bonds free of anions, the anions apart and the film unpolarised. Then r²SCAN relaxed it for up to about eight steps at one k-point, with the channel's inner planes held, and lined up the two sides by the potentials at their atoms. The insulator's edges are medians over 6 cells of the glass alone, which PET-MAD quenched and r²SCAN relaxed. They are from PBE0 with 1/ε∞ of exact exchange, in one snapshot of PET-MAD's zero-point and 300 K vibrations. The channel's edges are HSE06's at r²SCAN's lattice, with the valence edge raised as spin–orbit coupling raises r²SCAN's. The code is our DFT code, but for the channel's lattice and spin–orbit shift and the glass's ε∞, which are VASP's.", "check_against_measurements": {"summary": "This method failed its check, against internal photoemission from one group on 12 channels and photoemission from seven groups on silicon. Between channels, a change in the insulator's conduction edge over the channel's valence edge was 0.68 eV off (root mean square), where 0.5 was allowed and predicting no change gives 0.70. A change of insulator was 0.69 eV off for electrons, against 0.64, and 0.87 for holes, against 0.92. Without silica, both were about twice as far off as predicting no change. Against internal photoemission, the conduction edges of insulators other than silica lay 0.5 eV too low on silicon, on average, and 0.5 eV too high on germanium. Barriers for holes were 0.7 eV too high on average, and Al₂O₃'s and HfO₂'s on silicon 0.9 to 2.3 eV too high. Nine of the alloy channels weren't compared, SiGe among them. The channel's gap, which the barrier for electrons subtracts, is unchecked, as are the density, the permittivity and the bonds.", "properties": {}}, "caveats": ["The potential feels no long-range field, and it sets where the ions near the interface end up, and so the interface's dipole. Melting eight pairs again in r²SCAN moved their mean barriers by up to 0.7 eV, and the standard errors leave that out.", "A stack has a gap if r²SCAN gives it over 0.3 eV at its one k-point. The others are averaged in, and the mean is unsound if they are the majority.", "By our own rule, a cell is partly crystallised if its cations' strongest Bragg peak is over half a perfect crystal's. Glassy ones have 0.15 to 0.4 of it, and some lie between.", "The hybrid's gaps of these glasses can miss those of real films by about 2 eV either way. Silica's is 9.9 eV against a measured 8.9 (Afanas'ev and Stesmans, 2000)."], "against_photoemission": "This very pair wasn't compared. In the check's MgO on Si, the insulator's conduction edge over the channel's valence edge is 0.80 eV below one group's measured value, and the barrier for holes is 0.31 eV above what follows from that group's gap of the insulator. In the check's TiO₂ on Si, the barrier for holes is 1.13 eV above one group's measured value. This design may miss by another amount.", "this_stack": {"electron_barrier_ev": 0.218, "hole_barrier_ev": 3.901, "r2scan_gap_at_one_k_point_ev": 0.384}, "mean_of_all_stacks": {"electron_barrier_ev": 0.495, "hole_barrier_ev": 3.624, "percent_with_a_gap": 60.0}, "partly_crystallised": false, "strongest_bragg_peak_of_the_cations": 0.232, "mean_atom_of_the_channel_faces": {"bonds_to_insulator_anions": 2.0, "bonds_to_insulator_cations": 0.0, "bonds_along_the_face": 0.0, "share_with_under_four_bonds": 0.0}, "largest_force_left_ev_angstrom": 0.094, "quench_ps": 14.4, "structure_from_learned_potential": {"lattice_angstrom": [[10.88, 0.0, 0.0], [0.0, 10.88, 0.0], [0.0, 0.0, 30.979]], "sites_fractional": [["Si", 0.0394, 0.0216, 0.4444], ["Si", 0.2368, 0.2372, 0.4361], ["Si", 0.0296, 0.5223, 0.4356], ["Si", 0.2325, 0.7337, 0.438], ["Si", 0.5284, 0.0271, 0.4393], ["Si", 0.7536, 0.2298, 0.4426], ["Si", 0.517, 0.5363, 0.4402], ["Si", 0.7315, 0.7367, 0.4432], ["Si", 0.13, 0.3774, 0.3925], ["Si", 0.38, 0.1258, 0.3952], ["Si", 0.1263, 0.8764, 0.3956], ["Si", 0.376, 0.6304, 0.3936], ["Si", 0.6336, 0.3809, 0.4016], ["Si", 0.8875, 0.12, 0.398], ["Si", 0.6284, 0.8758, 0.3968], ["Si", 0.8727, 0.6273, 0.3976], ["Si", 0.0, 0.2506, 0.3515], ["Si", 0.2529, 1.0, 0.3516], ["Si", 0.9972, 0.7527, 0.3523], ["Si", 0.2551, 0.5018, 0.35], ["Si", 0.5054, 0.2571, 0.3536], ["Si", 0.7551, 0.0007, 0.3528], ["Si", 0.502, 0.7556, 0.3512], ["Si", 0.7516, 0.5003, 0.3529], ["Si", 0.125, 0.125, 0.3073], ["Si", 0.375, 0.375, 0.3073], ["Si", 0.125, 0.625, 0.3073], ["Si", 0.375, 0.875, 0.3073], ["Si", 0.625, 0.125, 0.3073], ["Si", 0.875, 0.375, 0.3073], ["Si", 0.625, 0.625, 0.3073], ["Si", 0.875, 0.875, 0.3073], ["Si", 0.0, 0.0, 0.2634], ["Si", 0.25, 0.25, 0.2634], ["Si", 0.0, 0.5, 0.2634], ["Si", 0.25, 0.75, 0.2634], ["Si", 0.5, 0.0, 0.2634], ["Si", 0.75, 0.25, 0.2634], ["Si", 0.5, 0.5, 0.2634], ["Si", 0.75, 0.75, 0.2634], ["Si", 0.125, 0.375, 0.2195], ["Si", 0.375, 0.125, 0.2195], ["Si", 0.125, 0.875, 0.2195], ["Si", 0.375, 0.625, 0.2195], ["Si", 0.625, 0.375, 0.2195], ["Si", 0.875, 0.125, 0.2195], ["Si", 0.625, 0.875, 0.2195], ["Si", 0.875, 0.625, 0.2195], ["Si", 0.0, 0.25, 0.1756], ["Si", 0.25, 0.0, 0.1756], ["Si", 0.0, 0.75, 0.1756], ["Si", 0.25, 0.5, 0.1756], ["Si", 0.5, 0.25, 0.1756], ["Si", 0.75, 0.0, 0.1756], ["Si", 0.5, 0.75, 0.1756], ["Si", 0.75, 0.5, 0.1756], ["Si", 0.125, 0.125, 0.1317], ["Si", 0.375, 0.375, 0.1317], ["Si", 0.125, 0.625, 0.1317], ["Si", 0.375, 0.875, 0.1317], ["Si", 0.625, 0.125, 0.1317], ["Si", 0.875, 0.375, 0.1317], ["Si", 0.625, 0.625, 0.1317], ["Si", 0.875, 0.875, 0.1317], ["Si", 0.0008, 0.9973, 0.0851], ["Si", 0.2497, 0.2487, 0.0866], ["Si", 0.0028, 0.4976, 0.0889], ["Si", 0.254, 0.7441, 0.086], ["Si", 0.4987, 0.0009, 0.0879], ["Si", 0.7526, 0.2466, 0.0873], ["Si", 0.4991, 0.5001, 0.0859], ["Si", 0.7509, 0.75, 0.0866], ["Si", 0.1169, 0.3671, 0.0433], ["Si", 0.3782, 0.1277, 0.0425], ["Si", 0.1299, 0.8697, 0.0419], ["Si", 0.3688, 0.6104, 0.0377], ["Si", 0.6281, 0.374, 0.0442], ["Si", 0.8701, 0.1184, 0.0403], ["Si", 0.6206, 0.8738, 0.0435], ["Si", 0.886, 0.6272, 0.0452], ["Si", 0.9732, 0.2636, 0.9966], ["Si", 0.2756, 0.9785, 0.9998], ["Si", 0.0282, 0.7242, 0.9968], ["Si", 0.2158, 0.4959, 0.9928], ["Si", 0.519, 0.2397, 0.998], ["Si", 0.7161, 0.0198, 0.997], ["Si", 0.4762, 0.7665, 0.9997], ["Si", 0.7799, 0.481, 0.0046], ["O", 0.3579, 0.6544, 0.6408], ["Ti", 0.4901, 0.8082, 0.7976], ["Ti", 0.4425, 0.6653, 0.696], ["Mg", 0.6032, 0.9188, 0.9062], ["O", 0.648, 0.1408, 0.7525], ["O", 0.9419, 0.9533, 0.8674], ["O", 0.4685, 0.5935, 0.8012], ["O", 0.5194, 0.9729, 0.7969], ["Mg", 0.5398, 0.9451, 0.681], ["Mg", 0.7548, 0.7648, 0.6818], ["O", 0.9912, 0.4547, 0.4808], ["O", 0.9667, 0.6606, 0.544], ["O", 0.2544, 0.5988, 0.7149], ["O", 0.4036, 0.9545, 0.6315], ["O", 0.1241, 0.6132, 0.9833], ["Mg", 0.6495, 0.5863, 0.7722], ["O", 0.9185, 0.2849, 0.7641], ["O", 0.08, 0.6589, 0.6338], ["O", 0.4705, 0.3065, 0.9563], ["O", 0.5584, 0.7604, 0.6719], ["O", 0.0699, 0.2492, 0.6673], ["O", 0.6164, 0.1286, 0.9862], ["O", 0.3084, 0.2703, 0.5717], ["O", 0.8309, 0.5008, 0.8141], ["Ti", 0.2351, 0.2368, 0.8146], ["O", 0.4991, 0.0045, 0.49], ["Mg", 0.7373, 0.2944, 0.761], ["O", 0.4698, 0.7767, 0.8579], ["O", 0.2349, 0.419, 0.9484], ["Mg", 0.5216, 0.1091, 0.8473], ["O", 0.7916, 0.5915, 0.6448], ["O", 0.2776, 0.3885, 0.8024], ["Mg", 0.1163, 0.3205, 0.9135], ["O", 0.1499, 0.1993, 0.761], ["Ti", 0.378, 0.1061, 0.5908], ["O", 0.3799, 0.1611, 0.8049], ["Mg", 0.693, 0.9515, 0.7739], ["O", 0.7286, 0.7708, 0.8974], ["O", 0.2035, 0.4345, 0.6366], ["O", 0.2531, 0.2198, 0.8797], ["O", 0.1994, 0.7357, 0.8077], ["O", 0.8222, 0.1313, 0.638], ["O", 0.3999, 0.7667, 0.7447], ["O", 0.6847, 0.5374, 0.555], ["O", 0.1371, 0.1352, 0.4533], ["O", 0.1964, 0.9461, 0.8625], ["Mg", 0.3759, 0.3608, 0.9092], ["Ti", 0.0444, 0.8346, 0.622], ["O", 0.5226, 0.532, 0.7168], ["O", 0.0161, 0.9721, 0.4932], ["O", 0.7402, 0.5535, 0.9602], ["Ti", 0.6592, 0.6471, 0.923], ["O", 0.8015, 0.6161, 0.7348], ["O", 0.3776, 0.8731, 0.9857], ["O", 0.4505, 0.4923, 0.5681], ["O", 0.0199, 0.1846, 0.8306], ["Mg", 0.8442, 0.5708, 0.5832], ["Ti", 0.998, 0.1221, 0.7753], ["Mg", 0.9308, 0.8255, 0.5194], ["O", 0.5221, 0.3105, 0.5246], ["O", 0.7354, 0.3699, 0.702], ["O", 0.0586, 0.4147, 0.8628], ["O", 0.5365, 0.2903, 0.8648], ["Ti", 0.0724, 0.867, 0.8316], ["Ti", 0.6018, 0.3993, 0.5696], ["O", 0.2951, 0.3042, 0.4783], ["Ti", 0.8306, 0.5032, 0.6907], ["Ti", 0.214, 0.7417, 0.7481], ["Mg", 0.6085, 0.152, 0.5162], ["Mg", 0.3809, 0.8967, 0.5165], ["Mg", 0.8949, 0.2737, 0.5465], ["O", 0.6177, 0.6413, 0.4601], ["O", 0.215, 0.8152, 0.5947], ["O", 0.9651, 0.7271, 0.8239], ["Mg", 0.2999, 0.5372, 0.5966], ["O", 0.9616, 0.43, 0.5686], ["O", 0.6326, 0.1366, 0.4488], ["O", 0.218, 0.4936, 0.5416], ["O", 0.2308, 0.0336, 0.9533], ["O", 0.0536, 0.951, 0.7822], ["O", 0.4467, 0.2897, 0.7301], ["Mg", 0.4336, 0.4308, 0.7701], ["O", 0.2915, 0.8002, 0.4781], ["O", 0.2795, 0.1568, 0.6388], ["O", 0.9447, 0.0703, 0.7123], ["O", 0.5727, 0.3362, 0.6263], ["O", 0.2908, 0.0245, 0.552], ["O", 0.4434, 0.514, 0.4856], ["Mg", 0.0632, 0.3342, 0.7278], ["Mg", 0.1828, 0.529, 0.8323], ["Mg", 0.1021, 0.0242, 0.5499], ["O", 0.3267, 0.5233, 0.8748], ["O", 0.1933, 0.8706, 0.7129], ["O", 0.5483, 0.1068, 0.5782], ["Mg", 0.2674, 0.0053, 0.6777], ["O", 0.7986, 0.2361, 0.4922], ["O", 0.4096, 0.0286, 0.7162], ["Ti", 0.1366, 0.5574, 0.6717], ["O", 0.9742, 0.784, 0.9548], ["O", 0.7298, 0.275, 0.5711], ["O", 0.6897, 0.0414, 0.8647], ["O", 0.8725, 0.3742, 0.9873], ["Ti", 0.1779, 0.271, 0.6138], ["O", 0.0365, 0.7076, 0.739], ["O", 0.7073, 0.9175, 0.7117], ["O", 0.644, 0.7677, 0.7859], ["O", 0.7911, 0.7984, 0.4843], ["O", 0.798, 0.278, 0.8469], ["O", 0.981, 0.9017, 0.5746], ["O", 0.1282, 0.6287, 0.4532], ["Ti", 0.9447, 0.3745, 0.8228], ["Ti", 0.3707, 0.8002, 0.6073], ["Ti", 0.0503, 0.5216, 0.5319], ["O", 0.0984, 0.9887, 0.6463], ["Ti", 0.2815, 0.0486, 0.8981], ["O", 0.6045, 0.5345, 0.879], ["Mg", 0.0086, 0.8865, 0.7169], ["O", 0.8377, 0.0522, 0.7945], ["O", 0.4527, 0.772, 0.5569], ["O", 0.5361, 0.7278, 0.952], ["Mg", 0.87, 0.8687, 0.9187], ["Ti", 0.9848, 0.1142, 0.6541], ["O", 0.7425, 0.9603, 0.9502], ["O", 0.5987, 0.1174, 0.6668], ["Ti", 0.9434, 0.6214, 0.7803], ["O", 0.0527, 0.183, 0.5835], ["Mg", 0.536, 0.6277, 0.5299], ["Mg", 0.5559, 0.3652, 0.688], ["Ti", 0.658, 0.3824, 0.8485], ["Ti", 0.3648, 0.3887, 0.5227], ["Ti", 0.8422, 0.0867, 0.8512], ["Mg", 0.7559, 0.0833, 0.6995], ["O", 0.6178, 0.4041, 0.7914], ["O", 0.9215, 0.8281, 0.6628], ["O", 0.4428, 0.0196, 0.895], ["O", 0.0502, 0.4888, 0.7845], ["Ti", 0.6579, 0.1826, 0.6185], ["O", 0.9999, 0.474, 0.6935], ["Ti", 0.4558, 0.6099, 0.858], ["Ti", 0.474, 0.1361, 0.7517], ["O", 0.0225, 0.221, 0.9507]]}, "structure_after_r2scan": {"lattice_angstrom": [[10.88, 0.0, 0.0], [0.0, 10.88, 0.0], [0.0, 0.0, 30.979]], "sites_fractional": [["Si", 0.0389, 0.0224, 0.4463], ["Si", 0.2352, 0.2373, 0.4368], ["Si", 0.0215, 0.5203, 0.4369], ["Si", 0.2259, 0.7294, 0.44], ["Si", 0.5257, 0.0258, 0.4363], ["Si", 0.7403, 0.2359, 0.4345], ["Si", 0.5159, 0.5374, 0.4392], ["Si", 0.7295, 0.7387, 0.4438], ["Si", 0.1266, 0.3778, 0.394], ["Si", 0.3754, 0.1258, 0.3948], ["Si", 0.1229, 0.875, 0.3975], ["Si", 0.3711, 0.6306, 0.3946], ["Si", 0.6261, 0.3856, 0.3975], ["Si", 0.8866, 0.1195, 0.3984], ["Si", 0.6274, 0.8741, 0.3961], ["Si", 0.8701, 0.6286, 0.3983], ["Si", 0.0, 0.2494, 0.3516], ["Si", 0.2495, 0.9977, 0.3518], ["Si", 0.9967, 0.7524, 0.3525], ["Si", 0.253, 0.5005, 0.3504], ["Si", 0.5014, 0.2554, 0.3522], ["Si", 0.7551, 0.9999, 0.3524], ["Si", 0.4998, 0.7534, 0.3511], ["Si", 0.7519, 0.503, 0.3517], ["Si", 0.125, 0.125, 0.3073], ["Si", 0.375, 0.375, 0.3073], ["Si", 0.125, 0.625, 0.3073], ["Si", 0.375, 0.875, 0.3073], ["Si", 0.625, 0.125, 0.3073], ["Si", 0.875, 0.375, 0.3073], ["Si", 0.625, 0.625, 0.3073], ["Si", 0.875, 0.875, 0.3073], ["Si", 0.0, 0.0, 0.2634], ["Si", 0.25, 0.25, 0.2634], ["Si", 0.0, 0.5, 0.2634], ["Si", 0.25, 0.75, 0.2634], ["Si", 0.5, 0.0, 0.2634], ["Si", 0.75, 0.25, 0.2634], ["Si", 0.5, 0.5, 0.2634], ["Si", 0.75, 0.75, 0.2634], ["Si", 0.125, 0.375, 0.2195], ["Si", 0.375, 0.125, 0.2195], ["Si", 0.125, 0.875, 0.2195], ["Si", 0.375, 0.625, 0.2195], ["Si", 0.625, 0.375, 0.2195], ["Si", 0.875, 0.125, 0.2195], ["Si", 0.625, 0.875, 0.2195], ["Si", 0.875, 0.625, 0.2195], ["Si", 0.0, 0.25, 0.1756], ["Si", 0.25, 0.0, 0.1756], ["Si", 0.0, 0.75, 0.1756], ["Si", 0.25, 0.5, 0.1756], ["Si", 0.5, 0.25, 0.1756], ["Si", 0.75, 0.0, 0.1756], ["Si", 0.5, 0.75, 0.1756], ["Si", 0.75, 0.5, 0.1756], ["Si", 0.125, 0.125, 0.1317], ["Si", 0.375, 0.375, 0.1317], ["Si", 0.125, 0.625, 0.1317], ["Si", 0.375, 0.875, 0.1317], ["Si", 0.625, 0.125, 0.1317], ["Si", 0.875, 0.375, 0.1317], ["Si", 0.625, 0.625, 0.1317], ["Si", 0.875, 0.875, 0.1317], ["Si", 0.0011, 0.9975, 0.0858], ["Si", 0.2496, 0.2487, 0.0871], ["Si", 0.0029, 0.4973, 0.089], ["Si", 0.252, 0.7452, 0.0866], ["Si", 0.4997, 0.9997, 0.0881], ["Si", 0.7517, 0.2488, 0.0879], ["Si", 0.4996, 0.4995, 0.0865], ["Si", 0.7514, 0.7496, 0.0872], ["Si", 0.1175, 0.3662, 0.0437], ["Si", 0.3785, 0.1281, 0.0435], ["Si", 0.1277, 0.8701, 0.0419], ["Si", 0.3666, 0.6097, 0.0397], ["Si", 0.6279, 0.3754, 0.0439], ["Si", 0.8718, 0.1215, 0.0421], ["Si", 0.6223, 0.872, 0.0434], ["Si", 0.8852, 0.6275, 0.0455], ["Si", 0.9734, 0.2649, 0.9977], ["Si", 0.2775, 0.9779, 0.0021], ["Si", 0.0276, 0.7224, 0.9978], ["Si", 0.2165, 0.4971, 0.9951], ["Si", 0.5194, 0.2378, 0.9994], ["Si", 0.7199, 0.0233, 0.0003], ["Si", 0.4726, 0.7638, 0.0025], ["Si", 0.7807, 0.4822, 0.0051], ["O", 0.3503, 0.6751, 0.6376], ["Ti", 0.4926, 0.8119, 0.7968], ["Ti", 0.4375, 0.6708, 0.6943], ["Mg", 0.6142, 0.9484, 0.9124], ["O", 0.6538, 0.1435, 0.7497], ["O", 0.9389, 0.954, 0.8694], ["O", 0.4782, 0.5956, 0.801], ["O", 0.5236, 0.978, 0.7971], ["Mg", 0.5488, 0.9415, 0.6797], ["Mg", 0.755, 0.7625, 0.6868], ["O", 0.9756, 0.4585, 0.4836], ["O", 0.9753, 0.6732, 0.5453], ["O", 0.2436, 0.6098, 0.7123], ["O", 0.4076, 0.9504, 0.6314], ["O", 0.1253, 0.6131, 0.9847], ["Mg", 0.6718, 0.5909, 0.7845], ["O", 0.9143, 0.2953, 0.7673], ["O", 0.0731, 0.6652, 0.633], ["O", 0.4704, 0.3026, 0.9571], ["O", 0.5653, 0.7558, 0.6745], ["O", 0.0941, 0.2535, 0.6744], ["O", 0.6147, 0.125, 0.9866], ["O", 0.3223, 0.2728, 0.5747], ["O", 0.8299, 0.5136, 0.8147], ["Ti", 0.2487, 0.2471, 0.8159], ["O", 0.5033, 0.004, 0.4877], ["Mg", 0.7341, 0.3, 0.7604], ["O", 0.4533, 0.7823, 0.8545], ["O", 0.2368, 0.4223, 0.9498], ["Mg", 0.5206, 0.1118, 0.8482], ["O", 0.7928, 0.5943, 0.646], ["O", 0.286, 0.3984, 0.8008], ["Mg", 0.116, 0.3248, 0.9153], ["O", 0.144, 0.2085, 0.7694], ["Ti", 0.3959, 0.1084, 0.5911], ["O", 0.3887, 0.1672, 0.8042], ["Mg", 0.6961, 0.9548, 0.7746], ["O", 0.7152, 0.7851, 0.9017], ["O", 0.2163, 0.4424, 0.6374], ["O", 0.2532, 0.2244, 0.8799], ["O", 0.2003, 0.7395, 0.8089], ["O", 0.8393, 0.1534, 0.6409], ["O", 0.4005, 0.7645, 0.745], ["O", 0.7056, 0.528, 0.5512], ["O", 0.1366, 0.136, 0.4551], ["O", 0.1956, 0.9504, 0.8651], ["Mg", 0.3766, 0.3663, 0.9114], ["Ti", 0.0322, 0.8412, 0.6237], ["O", 0.4985, 0.527, 0.7108], ["O", 0.0215, 0.9717, 0.4959], ["O", 0.7413, 0.5551, 0.9601], ["Ti", 0.6548, 0.6518, 0.9253], ["O", 0.8012, 0.6213, 0.7364], ["O", 0.3788, 0.8734, 0.9868], ["O", 0.4644, 0.499, 0.5688], ["O", 0.9921, 0.1904, 0.8355], ["Mg", 0.8553, 0.5808, 0.5855], ["Ti", 0.9892, 0.1237, 0.7769], ["Mg", 0.9256, 0.8346, 0.5208], ["O", 0.5247, 0.3134, 0.5242], ["O", 0.7317, 0.3793, 0.703], ["O", 0.06, 0.4147, 0.8627], ["O", 0.525, 0.2955, 0.8666], ["Ti", 0.0738, 0.871, 0.8347], ["Ti", 0.6086, 0.3987, 0.5682], ["O", 0.2934, 0.304, 0.4799], ["Ti", 0.831, 0.5086, 0.6925], ["Ti", 0.2102, 0.7481, 0.7496], ["Mg", 0.6133, 0.1581, 0.5118], ["Mg", 0.3843, 0.8987, 0.5129], ["Mg", 0.857, 0.3604, 0.5249], ["O", 0.6155, 0.6414, 0.4609], ["O", 0.1958, 0.8417, 0.5907], ["O", 0.9699, 0.7278, 0.8283], ["Mg", 0.3137, 0.5403, 0.5967], ["O", 0.9692, 0.4437, 0.567], ["O", 0.6268, 0.1376, 0.4443], ["O", 0.2262, 0.4998, 0.5427], ["O", 0.233, 0.0361, 0.9552], ["O", 0.0537, 0.9603, 0.7865], ["O", 0.4533, 0.2882, 0.7292], ["Mg", 0.442, 0.4365, 0.7678], ["O", 0.2832, 0.7954, 0.4809], ["O", 0.307, 0.1587, 0.6429], ["O", 0.948, 0.081, 0.7169], ["O", 0.5866, 0.3317, 0.6251], ["O", 0.3075, 0.0257, 0.553], ["O", 0.4434, 0.5127, 0.4852], ["Mg", 0.0656, 0.3468, 0.7342], ["Mg", 0.1818, 0.5304, 0.8328], ["Mg", 0.1144, 0.0091, 0.5545], ["O", 0.3248, 0.5264, 0.8744], ["O", 0.1991, 0.8848, 0.7188], ["O", 0.5613, 0.1082, 0.5753], ["Mg", 0.2752, 0.0069, 0.6792], ["O", 0.774, 0.2598, 0.4845], ["O", 0.4222, 0.0264, 0.7154], ["Ti", 0.1342, 0.5608, 0.6697], ["O", 0.9743, 0.7766, 0.9545], ["O", 0.7394, 0.278, 0.5667], ["O", 0.688, 0.0595, 0.8679], ["O", 0.873, 0.3754, 0.9877], ["Ti", 0.2029, 0.271, 0.62], ["O", 0.0323, 0.7238, 0.742], ["O", 0.7112, 0.9189, 0.7133], ["O", 0.6501, 0.7728, 0.7896], ["O", 0.7851, 0.7974, 0.4867], ["O", 0.7909, 0.2946, 0.8519], ["O", 0.9622, 0.9133, 0.5785], ["O", 0.1225, 0.6219, 0.4579], ["Ti", 0.9373, 0.3754, 0.8256], ["Ti", 0.3545, 0.8134, 0.602], ["Ti", 0.0599, 0.5364, 0.5311], ["O", 0.0964, 0.985, 0.6539], ["Ti", 0.2821, 0.0538, 0.9005], ["O", 0.601, 0.5445, 0.8788], ["Mg", 0.0135, 0.9006, 0.7167], ["O", 0.834, 0.0552, 0.7975], ["O", 0.4472, 0.7729, 0.5551], ["O", 0.5251, 0.7102, 0.9553], ["Mg", 0.8697, 0.8675, 0.9208], ["Ti", 0.0035, 0.1302, 0.6526], ["O", 0.7568, 0.971, 0.9531], ["O", 0.6151, 0.1019, 0.6599], ["Ti", 0.9474, 0.6279, 0.7831], ["O", 0.0841, 0.1679, 0.5966], ["Mg", 0.5415, 0.6292, 0.5281], ["Mg", 0.5551, 0.3687, 0.6856], ["Ti", 0.6477, 0.3864, 0.8515], ["Ti", 0.3679, 0.3916, 0.5217], ["Ti", 0.8467, 0.0915, 0.8545], ["Mg", 0.7648, 0.082, 0.6981], ["O", 0.6183, 0.4055, 0.793], ["O", 0.9162, 0.8312, 0.6658], ["O", 0.4427, 0.0247, 0.8968], ["O", 0.0516, 0.4947, 0.7851], ["Ti", 0.677, 0.1852, 0.6155], ["O", 0.0014, 0.4778, 0.6944], ["Ti", 0.4506, 0.6163, 0.8571], ["Ti", 0.4823, 0.1361, 0.751], ["O", 0.0228, 0.2219, 0.9516]]}, "definitions": "The barrier for holes is the channel's valence edge less the insulator's, and that for electrons is the insulator's conduction edge less the channel's. By our own rule, the glass's valence edge passes over one filled level for every 20 anions, which in oxides usually puts it 0.2 to 0.7 eV under the highest, and with nitrogen can put it further. Its conduction edge passes over up to as many empty levels that are spread over fewer than ten atoms.", "run_times": ["r²SCAN and HSE06 on the channel's crystal in our DFT code (8 atoms): 26 s on 16 vCPUs (Intel Xeon).", "melt, quench and vibrations of the glass with PET-MAD, 6 runs (115 atoms): 2,374 to 3,459 s each on 4 vCPUs (AMD EPYC).", "r²SCAN relaxation of the glass in our DFT code, 6 runs (115 atoms): 113 to 442 s each on 16 vCPUs (AMD EPYC, Intel Xeon).", "levels of the glass in our DFT code, once with HSE06 and twice with dielectric-dependent PBE0, 6 runs (115 atoms): 313 to 863 s each on 16 vCPUs (AMD EPYC, Intel Xeon).", "melt and quench of the insulator on the channel with PET-MAD, 10 runs (229 atoms): 734 to 1,355 s each on 16 vCPUs (AMD EPYC, Intel Xeon).", "r²SCAN relaxation of the stack in our DFT code, 10 runs (229 atoms): 130 to 315 s each on 16 vCPUs (AMD EPYC, Intel Xeon)."]}